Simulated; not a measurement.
{"formula": "Sc2AgGa2", "space_group": "C2/m", "property": "plasma frequency and Fermi velocity", "method": {"name": "r²SCAN", "program": "The DFT code and BoltzTraP2 26.3.1", "known_error": "In our tests on 28 metals, its plasma frequencies missed the measured ones by 13% in the median and were mostly too high, most of all in the magnets Fe and FeSn, at 1.7 and 2.6 times the measured."}, "notes": ["BoltzTraP2 interpolated the bands from 850 irreducible k-points. The sums over the Fermi surface are at 300 K, without spin–orbit coupling. The plasma frequency is Drude's, unscreened. All electrons are taken to have one mean free path λ, which isn't calculated. Correlations that make electrons heavier are left out."], "caution": "The crystal's structure or ground state is in some doubt; see the notes after the results.", "structure": {"cell": {"a": 10.349, "b": 4.244, "c": 9.777, "beta": 116.68}, "sites": [["Sc", "4i", 0.0062, 0, 0.3273], ["Sc", "4i", 0.1745, 0, 0.0985], ["Ag", "4i", 0.2806, 0, 0.6478], ["Ga", "4i", 0.368, 0, 0.4204], ["Ga", "4i", 0.4647, 0, 0.1125]], "relaxed_in": "r²SCAN", "starting_structure": "a calculated one from the Alexandria database"}, "values": {"plasma_frequency_eV": 2.87, "rms_fermi_velocity_1e5_m_per_s": 3.5, "resistivity_times_mean_free_path_1e-16_ohm_m2": 22.7, "lowest_plasma_frequency_eV": 2.14, "highest_plasma_frequency_eV": 3.24, "resistivity_times_mean_free_path_along_best_axis_1e-16_ohm_m2": 18.3, "resistivity_times_mean_free_path_along_worst_axis_1e-16_ohm_m2": 36.9}, "ground_state": {"method": "r²SCAN", "program": "dft", "energy_above_hull_meV_per_atom": 30, "magnetic_order": "none"}, "notes_on_the_results": {"notes": ["The plasma frequency is 3.24 eV at 2° from [10−1], 3.10 along b and 2.14 at 5° from [101], with a root mean square of 2.87. On their own k-mesh, these sums have 0.49 states per eV and atom at the Fermi level.", "The resistivity times λ is 18.3 × 10⁻¹⁶ Ω m² along [10−1], 19.8 along b and 36.9 at 4° from [101], with a harmonic mean of 22.7.", "The remaining notes are on the crystal's structure and ground state.", "The crystal lies 30 meV per atom above another structure of this formula, one from OQMD in space group P4/mbm."]}, "run_times": {"this_property": ["r²SCAN single point with band energies, 5 runs (10 atoms, 240 k-points): from 7 s (bands at 128 k-points) to 47 s (bands at 850 k-points) on 16 vCPUs, summing to 87 s.", "BoltzTraP2, band interpolation and Boltzmann transport, 3 runs (10 atoms, 7 bands): from 2 s (128 irreducible k-points) to 6 s (850 irreducible k-points) on 4 vCPUs (AMD EPYC), summing to 11 s.", "Together these used 24 vCPU-minutes."]}}